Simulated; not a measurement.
{"formula": "Sm7Rh3", "space_group": "P6_3mc", "property": "relaxed structure and formation energy", "method": {"name": "r²SCAN", "program": "our DFT code", "known_error": "On compounds of trivalent lanthanides with 4f in the core in our tests, it missed measured volumes by 1.5% and five formation enthalpies by 0.1 eV per atom on average. Its competing phases and elements may have used any of our builds. Put on one zero, their energies agreed within 0.13 meV per atom in nine of ten, but about one magnetic run in fifty ended in another state."}, "notes": ["A learned potential took the relaxation's first steps, and DFT finished it. No distortion of lower symmetry was looked for, except any that an order of spins or orbitals brings, so the crystal may be unstable against one.", "The hull is built from a list of measured and predicted phases of these elements, in the same method. Most of those were relaxed by a learned potential and then loosely by DFT, which in a few left the potential's cell as it was.", "The states at the Fermi level are averaged over about 0.1 eV.", "A label such as Sm1 counts that element's sites, in the structure's order.", "Our list of phases has no other structure of this formula, so none was compared.", "Sm is calculated as trivalent, with its 4f electrons held in the core, so their moment and levels are left out. Its PAW file is pslibrary's, regenerated with an added f projector that was set by agreement with VASP."], "caution": "Some of these results are doubtful; see the notes after them.", "values": {"formation_energy_eV_per_atom": -0.572, "energy_above_hull_meV_per_atom": 3, "band_gap_eV": 0.0, "states_at_fermi_level_per_eV_per_atom": 0.9, "unenhanced_sommerfeld_coefficient_mJ_per_K2_per_mol_of_atoms": 2.11, "density_g_per_cm3": 8.36, "volume_Å3_per_atom": 27.05, "magnetic_order_without_4f_moments": "ferromagnetic", "kind_of_order_is_decided_in_this_method": false, "net_moment_without_4f_moments_μB_per_formula_unit": 0.43, "dimensions_of_bonding": 3, "is_polar": true, "nearest_neighbours_Å": {"Sm–Rh": 2.84}, "neighbours": {"Sm1": "3 Rh at 2.85 Å and 9 Sm (3 at 3.57, 3 at 3.69 and 3 at 3.85 Å)", "Sm2": "4 Rh (2 at 2.90, 1 at 2.96 and 1 at 3.73 Å) and 11 Sm at 3.71 to 3.85 Å", "Sm3": "4 Rh (2 at 2.84 and 2 at 3.53 Å, the nearest two 99° apart) and 10 Sm at 3.45 to 3.77 Å", "Rh": "9 Sm (6 at 2.84 to 2.96 and 3 at 3.53 to 3.73 Å)"}, "lowest_mixture_of_other_formulas": [{"formula": "Sm5Rh2", "space_group": "C2/c", "share_of_atoms": 0.84, "formation_energy_eV_per_atom": -0.552, "structure_is_by_analogy": true}, {"formula": "Sm5Rh3", "space_group": "P4/ncc", "share_of_atoms": 0.16, "formation_energy_eV_per_atom": -0.692, "structure_is_by_analogy": true}], "energy_above_that_mixture_meV_per_atom": 3}, "structure": {"cell": {"a": 9.952, "c": 6.308}, "sites": [["Sm", "2b", "1/3", "2/3", 0], ["Sm", "6c", 0.1244, 0.8756, 0.2149], ["Sm", "6c", 0.4597, 0.5403, 0.5271], ["Rh", "6c", 0.1892, 0.8108, 0.7798]], "relaxed_in": "r²SCAN", "before_relaxation": {"source": "a calculated one from the Materials Project", "space_group": "P6_3mc", "cell": {"a": 10.063, "c": 6.262}, "sites": [["Sm", "2b", "1/3", "2/3", 0], ["Sm", "6c", 0.1253, 0.8747, 0.2112], ["Sm", "6c", 0.4582, 0.5418, 0.5165], ["Rh", "6c", 0.1882, 0.8118, 0.7824]]}}, "measured": ["The measured Néel temperature is 54 K, by magnetic and transport measurements, on a single crystal (Tsutaoka et al., Physica B: Condensed Matter, 2013). The calculation holds the 4f electrons of Sm in the core, and so leaves out their moments."], "notes_on_the_results": {"notes": ["Its only moments lie outside the 4f shells of Sm. The real crystal's order would be set by the 4f moments, which are left out.", "The formation energy is relative to rhombohedral Sm (with weak antiferromagnetic 5d moments in r²SCAN; another order or stacking of that metal may lie slightly lower) and fcc Rh.", "The relaxed crystal is itself among the listed phases, one from the Materials Project, and the Materials Project or the COD lists a sample in its space group.", "Formation energies here have false steps from one lanthanide to the next. The energy above the hull mostly cancels these steps. These calculations overstate the lanthanides' contraction.", "The magnetic order is undecided, since a rougher run with opposed spins, which are slight within the atomic spheres, ended near or below parallel spins and wasn't followed up. DFT often gives a metal weak moments, outside its 4f shells, that the real one lacks, so this one's may not be real. In the real crystal, ordered 4f spins can induce such weak moments, and set their order."]}, "run_times": {"relaxation_and_ground_state": ["The learned potential PET-OMat, first guess at the structure, which DFT may not use (20 atoms): 7 s on 4 vCPUs (AMD EPYC).", "Our DFT code, r²SCAN single point (20 atoms, 36 k-points, spin-polarised): 3.1 min on 4 vCPUs (AMD EPYC).", "Our DFT code, r²SCAN single point, 3 runs (20 atoms, spin-polarised): from 1.9 min to 5.8 min (both of those: 96 k-points, light settings) on 16 vCPUs (AMD EPYC), summing to 10 min.", "Our DFT code, r²SCAN relaxation (20 atoms, 96 k-points, spin-polarised, 4 steps): 1.8 min on 16 vCPUs (AMD EPYC).", "Our DFT code, r²SCAN single point (20 atoms, 96 k-points, light settings): 22 s on 4 vCPUs (AMD EPYC).", "Our DFT code, r²SCAN single point, 9 runs (20 atoms, spin-polarised): from 35 s (96 k-points, light settings) to 5.3 min (200 k-points) on 16 vCPUs (AMD EPYC), summing to 15 min.", "Our DFT code, r²SCAN single point with band energies (20 atoms, 200 k-points, bands at 72 k-points, spin-polarised): 7.4 min on 16 vCPUs (AMD EPYC).", "Together these used 9.5 vCPU-hours."]}}